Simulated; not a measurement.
{"formula": "BaSb3", "space_group": "C2/m", "property": "shifts of the vibrations at Γ with pressure", "method": {"name": "harmonic modes at Γ, from force constants by displacements in r²SCAN+rVV10, in cells with 2% less and more volume, with the shape and atoms relaxed", "program": "The DFT code, with our own scripts for the modes and their slopes", "known_error": "In our only test on a metal, Sb, the slope was nearly twice the measured one, while in 14 insulators without moments, half of 62 measured slopes, all under 10 cm⁻¹ per GPa, were met within 0.4."}, "notes": ["A Grüneisen parameter is −d ln ν/d ln V, and a slope is that times the frequency over the bulk modulus, both at zero pressure and 0 K.", "Under 50 cm⁻¹ neither a Grüneisen parameter nor a slope counts as a value, since a small error in the forces can change them much.", "In our tests, two codes' Grüneisen parameters differed by up to 0.15 for lines above 170 cm⁻¹, and mostly by up to 0.4 for those from 90 to 150, and none under 90 was compared. For a line near 90 cm⁻¹ that pressure softens fast, they were −5.9 and −4.4.", "In our tests on 20 non-magnetic metals in r²SCAN, 1.5 times the k-points along each axis changed the highest line's Grüneisen parameter by 3% or less in 18, and by 10 and 14% in the other two.", "The cell's angles change too, so the axes' changes needn't add up to the volume's.", "The k-points can move a metal's low modes far: in our tests a denser mesh raised one by half in one metal, and made a large imaginary one real in another.", "The values leave out spin–orbit coupling."], "caution": "Some of these results are doubtful; see the notes after them.", "values": {"highest_mode_slope_cm-1_per_GPa": 3.4, "highest_mode_gruneisen_parameter": 0.7, "least_gruneisen_parameter_of_modes_from_50_cm-1": -0.2, "modes": [{"frequency_cm-1": 34, "symmetry": "Au", "allowed_in": "infrared", "gruneisen_parameter": null, "slope_cm-1_per_GPa": null, "kinetic_energy_and_motion": "Sb 76%, Ba 24%"}, {"frequency_cm-1": 44, "symmetry": "Bg", "allowed_in": "Raman", "gruneisen_parameter": null, "slope_cm-1_per_GPa": null, "kinetic_energy_and_motion": "Sb 52%, Ba 48%"}, {"frequency_cm-1": 52, "symmetry": "Bu", "allowed_in": "infrared", "gruneisen_parameter": 0.5, "slope_cm-1_per_GPa": 0.8, "kinetic_energy_and_motion": "Sb 80%, Ba 20%"}, {"frequency_cm-1": 58, "symmetry": "Bg", "allowed_in": "Raman", "gruneisen_parameter": -0.2, "slope_cm-1_per_GPa": -0.5, "kinetic_energy_and_motion": "Sb 100%"}, {"frequency_cm-1": 66, "symmetry": "Au", "allowed_in": "infrared", "gruneisen_parameter": 1.8, "slope_cm-1_per_GPa": 3.7, "kinetic_energy_and_motion": "Sb 96%"}, {"frequency_cm-1": 68, "symmetry": "Ag", "allowed_in": "Raman", "gruneisen_parameter": 1.0, "slope_cm-1_per_GPa": 2.0, "kinetic_energy_and_motion": "Sb 52%, Ba 48%"}, {"frequency_cm-1": 74, "symmetry": "Bu", "allowed_in": "infrared", "gruneisen_parameter": 1.1, "slope_cm-1_per_GPa": 2.5, "kinetic_energy_and_motion": "Sb 96%"}, {"frequency_cm-1": 77, "symmetry": "Ag", "allowed_in": "Raman", "gruneisen_parameter": 2.0, "slope_cm-1_per_GPa": 4.7, "kinetic_energy_and_motion": "Ba 94%"}, {"frequency_cm-1": 84, "symmetry": "Bu", "allowed_in": "infrared", "gruneisen_parameter": 2.5, "slope_cm-1_per_GPa": 6.4, "kinetic_energy_and_motion": "Ba 69%, Sb 31%"}, {"frequency_cm-1": 89, "symmetry": "Ag", "allowed_in": "Raman", "gruneisen_parameter": 0.2, "slope_cm-1_per_GPa": 0.5, "kinetic_energy_and_motion": "Sb 96%"}, {"frequency_cm-1": 107, "symmetry": "Bg", "allowed_in": "Raman", "gruneisen_parameter": 1.5, "slope_cm-1_per_GPa": 4.9, "kinetic_energy_and_motion": "Sb 50%, Ba 50%"}, {"frequency_cm-1": 107, "symmetry": "Au", "allowed_in": "infrared", "gruneisen_parameter": 1.9, "slope_cm-1_per_GPa": 6.2, "kinetic_energy_and_motion": "Sb 55%, Ba 45%"}, {"frequency_cm-1": 114, "symmetry": "Ag", "allowed_in": "Raman", "gruneisen_parameter": 1.4, "slope_cm-1_per_GPa": 4.8, "kinetic_energy_and_motion": "Sb 55%, Ba 45%"}, {"frequency_cm-1": 118, "symmetry": "Bu", "allowed_in": "infrared", "gruneisen_parameter": 1.9, "slope_cm-1_per_GPa": 6.7, "kinetic_energy_and_motion": "Ba 52%, Sb 48%"}, {"frequency_cm-1": 140, "symmetry": "Ag", "allowed_in": "Raman", "gruneisen_parameter": 0.6, "slope_cm-1_per_GPa": 2.4, "kinetic_energy_and_motion": "Sb 97%; stretches Sb–Sb"}, {"frequency_cm-1": 147, "symmetry": "Bu", "allowed_in": "infrared", "gruneisen_parameter": 0.5, "slope_cm-1_per_GPa": 2.2, "kinetic_energy_and_motion": "Sb 99%; stretches Sb–Sb"}, {"frequency_cm-1": 157, "symmetry": "Bg", "allowed_in": "Raman", "gruneisen_parameter": 0.3, "slope_cm-1_per_GPa": 1.4, "kinetic_energy_and_motion": "Sb 100%; stretches Sb–Sb"}, {"frequency_cm-1": 159, "symmetry": "Ag", "allowed_in": "Raman", "gruneisen_parameter": 0.7, "slope_cm-1_per_GPa": 3.1, "kinetic_energy_and_motion": "Sb 100%; stretches Sb–Sb"}, {"frequency_cm-1": 160, "symmetry": "Au", "allowed_in": "infrared", "gruneisen_parameter": 0.5, "slope_cm-1_per_GPa": 2.4, "kinetic_energy_and_motion": "Sb 100%; stretches Sb–Sb"}, {"frequency_cm-1": 168, "symmetry": "Ag", "allowed_in": "Raman", "gruneisen_parameter": 0.6, "slope_cm-1_per_GPa": 3.2, "kinetic_energy_and_motion": "Sb 95%; stretches Sb–Sb"}, {"frequency_cm-1": 168, "symmetry": "Bg", "allowed_in": "Raman", "gruneisen_parameter": 0.7, "slope_cm-1_per_GPa": 3.4, "kinetic_energy_and_motion": "Sb 99%; stretches Sb–Sb"}], "bulk_modulus_GPa": 33, "percent_change_of_axes_for_1_percent_of_volume": {"a": 0.31, "b": 0.33, "c": 0.37}}, "structure": {"cell": {"a": 10.831, "b": 8.559, "c": 6.502, "beta": 112.53}, "sites": [["Ba", "4i", 0.1636, 0, 0.323], ["Sb", "4i", 0.4877, 0, 0.7733], ["Sb", "8j", 0.1381, 0.2216, 0.7984]], "relaxed_in": "r²SCAN+rVV10", "starting_structure": "a calculated one from the Materials Project"}, "ground_state": {"method": "r²SCAN+rVV10", "program": "dft", "energy_above_hull_meV_per_atom": 0, "magnetic_order": "none"}, "notes_on_the_results": {"notes": ["If it's really a metal, free electrons largely hide the infrared lines.", "A separate calculation of its harmonic spectrum, by frozen waves, found no imaginary mode at its own wavevectors."]}, "run_times": {"this_property": ["r²SCAN+rVV10 relaxation in a fixed cell, 7 runs (8 atoms, 336 k-points): from 15 s (1 step) to 34 s (6 steps) on 16 vCPUs, summing to 2.7 min.", "r²SCAN+rVV10 finite-difference Γ-point phonons with their ground state, 3 runs (8 atoms, 336 k-points): 5.0 to 6.6 min each on 16 vCPUs (AMD EPYC), summing to 18 min.", "Together these used 5.4 vCPU-hours."]}}